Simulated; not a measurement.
{"formula": "BaMgO2", "space_group": "Cmcm", "property": "point defect", "of": {"defect": "La on Ba's site"}, "method": {"name": "DD-RSH-CAM supercell at one k-point, with the atoms held where r²SCAN left them after a search in PBEsol, and corrected for its size", "program": "VASP 6.6.1, with our DFT code for the band gap and the permittivities, and pydefect 0.10.1 for the correction", "known_error": "Seventeen donors' levels were 0.19 eV from measured ones on average, but the six deeper than 0.1 eV were 0.4 off and the worst 1.7."}, "notes": ["Charges from +1 to −1 were calculated, in a supercell of 48 atoms whose images lie 10.0 Å apart. There, at one mean-value k-point, away from Γ, VASP relaxed ten defect structures with PBEsol, and then, with r²SCAN, the best at each charge that the defect held. A relaxation stops, often at its first step in the second functional, once it is predicted to gain under 4 meV more in the first or 8 meV in the second, and that gain is counted. One that runs out of steps may have up to 50 meV left. The size correction (after Kumagai and Oba) uses a static permittivity of 13 to 21 by axis.", "Only the nearest neighbours are listed, so longer bonds may be left out.", "In our tests on nine oxides of Zn, Cd or main-group metals, DD-RSH-CAM's gap was always wider than the measured one, by 0.7 eV on average. So this gap may be too wide, and levels may lie nearer one edge or both than is given.", "The remaining notes are on the crystal's structure and ground state.", "The gap in r²SCAN is typically 20 to 30% too narrow, by our tests."], "caution": "Some of these results are doubtful; see the notes after them.", "values": {"host_band_gap_eV": 6.24, "stable_charges": null, "transition_levels": [{"charges": "+1/0", "above_valence_band_eV": null, "below_conduction_band_eV": null}]}, "structure": {"cell": {"a": 3.484, "b": 12.075, "c": 5.985}, "sites": [["Ba", "4c", 0, 0.3717, 0.25], ["Mg", "4c", 0, 0.1039, 0.25], ["O", "4a", 0, 0, 0], ["O", "4c", 0, 0.6887, 0.25]], "relaxed_in": "r²SCAN", "starting_structure": "a calculated one from the Open Quantum Materials Database"}, "ground_state": {"method": "r²SCAN", "program": "our DFT code", "energy_above_hull_meV_per_atom": 72, "magnetic_order": "none"}, "notes_on_the_results": {"notes": ["VASP then ran DD-RSH-CAM on two of the defect's structures and on the perfect cell, with the atoms held. Those are the states that were stable in r²SCAN or might become so, with any other spin that lay lowest in PBEsol but that neither of the two could hold, and the hybrid hasn't tested any other charge. The valence-band top is the perfect cell's highest level, moved by r²SCAN's step from its k-point to the true top, and the gap of 6.2 eV is DD-RSH-CAM's by our DFT code. DD-RSH-CAM's share of exact exchange falls from 100% at short range to 28% at long range, which is the inverse of the crystal's electronic permittivity, and is half way between at 0.4 Å.", "The study in r²SCAN has these doubts. At a charge of 0 the electron settles on La, whose empty 4f levels r²SCAN puts too low, so that charge's energy and levels aren't settled. The hybrid ran only on its structures, so a level beside a charge of 0 isn't settled here either.", "As the Fermi level rises through the gap, the defect's charge seems to go from +1 to 0. (+1/0) isn't settled, and came out 5.68 eV above the valence-band top and 0.55 eV below the conduction-band bottom. No negative state was found to be stable in the gap (but no starting structure put a second electron into the first one's distortion).", "Counting from the valence-band top, the study from r²SCAN's energies, in HSE06's gap of 4.7 eV, has (+1/0) at 4.24 eV. That puts (+1/0) 0.45 eV below HSE06's conduction-band bottom. That study's energy at a charge of 0 isn't plain r²SCAN's, whose self-interaction tends to spread a carrier. The trapped electron's energy is taken from its orbital, as calculated in the same structure without that carrier. Not all of that study's levels are settled.", "At a charge of +1, it has 8 O at 2.49 to 3.19 Å and 3 Mg at 3.17 to 3.28 Å, where Ba had 8 O at 2.77 to 3.08 Å and 3 Mg at 3.23 to 3.30 Å. At a charge of 0, with one unpaired electron and 45% of the atoms' spin on one La, it has 8 O at 2.62 to 3.06 Å and 3 Mg at 3.24 to 3.27 Å, where Ba had 8 O at 2.77 to 3.08 Å and 3 Mg at 3.23 to 3.30 Å.", "With self-interaction taken out, the study in r²SCAN traps an electron 0.45 eV from the conduction-band bottom, at a charge of 0. Methods can differ by half an eV or more on such a carrier, even on one structure.", "Where La has a partly filled d or f shell, its levels are less sure, since its structures and spins come from semilocal functionals, and a hybrid too can misplace such a shell. At a charge of −1 the extra electrons spread widely from each of the search's usual starting structures that settled in PBEsol, whose conduction band lies too low. So four distorted starting structures were relaxed again at a k-point where that band lies 0.92 eV higher. None gave a settled structure with those electrons localised in the gap. A DX centre isn't ruled out.", "The remaining notes are on the crystal's structure and ground state.", "The crystal's relaxation began in space group Pnma with 16 atoms in the primitive cell, and ended within 0.03 Å of the higher symmetry of space group Cmcm.", "Another structure of this formula, one from the Materials Project in space group P3_121, lies 17 meV per atom below the crystal."]}, "run_times": {"this_property": ["Our DFT code, r²SCAN DFPT permittivity and Born charges with their ground state (8 atoms, 80 k-points, further k-points of its own for the field's response): 18 s on 4 vCPUs (AMD EPYC).", "Our DFT code, RPA@r²SCAN dielectric matrix at one q-point with its ground state (8 atoms, 6 k-points, 1,130 empty bands, 150 eV screening cutoff): 18 s on 16 vCPUs (Intel Xeon).", "Our DFT code, DD-RSH-CAM single point (8 atoms, 48 k-points): 22 s on 16 vCPUs (Intel Xeon).", "Our DFT code, DD-RSH-CAM's screened stand-in single point with band energies (8 atoms, 48 k-points, bands at 1 k-point): 23 s on 16 vCPUs (Intel Xeon).", "Our DFT code, r²SCAN single point (8 atoms, 80 k-points): 7 s on 4 vCPUs (Intel Xeon).", "Our DFT code, HSE06 single point with band energies (8 atoms, 48 k-points, bands at 1 k-point): 15 s on 16 vCPUs (Intel Xeon).", "Our DFT code, r²SCAN single point with band energies (8 atoms, 162 k-points, bands at 4 k-points): 9 s on 4 vCPUs (Intel Xeon).", "Our DFT code, r²SCAN DFPT Γ-point phonons, permittivity and Born charges with their ground state (8 atoms, 80 k-points, further k-points of its own for the field's response): 12 s on 16 vCPUs (AMD EPYC).", "pydefect, finite-size charge corrections, 14 runs: 1 to 3 s each on 4 vCPUs (AMD EPYC), summing to 22 s.", "Its runs, timed or not, include those on the perfect crystal, and the semilocal search for the defect's structures."]}}